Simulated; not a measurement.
{"formula": "CaLa2MgIr", "space_group": "P4/mmm", "property": "plasma frequency and Fermi velocity", "method": {"name": "r²SCAN", "program": "The DFT code and BoltzTraP2 26.3.1", "known_error": "In our tests on 28 metals, its plasma frequencies missed the measured ones by 13% in the median and were mostly too high, most of all in the magnets Fe and FeSn, at 1.7 and 2.6 times the measured."}, "notes": ["BoltzTraP2 interpolated the bands from 129 irreducible k-points. The sums over the Fermi surface are at 300 K, without spin–orbit coupling. The plasma frequency is Drude's, unscreened. All electrons are taken to have one mean free path λ, which isn't calculated. Correlations that make electrons heavier are left out."], "structure": {"cell": {"a": 5.576, "c": 5.354}, "sites": [["Ca", "1a", 0, 0, 0], ["La", "2e", 0, 0.5, 0.5], ["Mg", "1c", 0.5, 0.5, 0], ["Ir", "1d", 0.5, 0.5, 0.5]], "relaxed_in": "r²SCAN", "starting_structure": "a calculated one from the Alexandria database"}, "values": {"plasma_frequency_eV": 3.17, "rms_fermi_velocity_1e5_m_per_s": 4.8, "resistivity_times_mean_free_path_1e-16_ohm_m2": 25.3, "lowest_plasma_frequency_eV": 2.7, "highest_plasma_frequency_eV": 3.38, "resistivity_times_mean_free_path_along_best_axis_1e-16_ohm_m2": 22.6, "resistivity_times_mean_free_path_along_worst_axis_1e-16_ohm_m2": 33.1}, "ground_state": {"method": "r²SCAN", "program": "dft", "energy_above_hull_meV_per_atom": 90, "magnetic_order": "none"}, "notes_on_the_results": {"notes": ["The plasma frequency is 3.38 eV in the ab plane and 2.70 along c, with a root mean square of 3.17. On their own k-mesh, these sums have 0.56 states per eV and atom at the Fermi level.", "The resistivity times λ is 22.6 × 10⁻¹⁶ Ω m² in the ab plane and 33.1 along c, with a harmonic mean of 25.3."]}, "run_times": {"this_property": ["r²SCAN single point with band energies, 2 runs (5 atoms, 250 k-points): 12 s (bands at 129 k-points) and 16 s (bands at 58 k-points) on 4 vCPUs.", "r²SCAN single point with band energies (5 atoms, 250 k-points, bands at 320 k-points): 8 s on 16 vCPUs (AMD EPYC).", "BoltzTraP2, band interpolation and Boltzmann transport, 2 runs (5 atoms, 5 bands): 4 s (58 irreducible k-points) and 4 s (129 irreducible k-points) on 4 vCPUs (AMD EPYC).", "Together these used 4.5 vCPU-minutes."]}}